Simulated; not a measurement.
{"formula": "Mg5Zn4Al4", "space_group": "I4/m", "property": "plasma frequency and Fermi velocity", "method": {"name": "r²SCAN", "program": "The DFT code and BoltzTraP2 26.3.1", "known_error": "In our tests on 28 metals, its plasma frequencies missed the measured ones by 13% in the median and were mostly too high, most of all in the magnets Fe and FeSn, at 1.7 and 2.6 times the measured."}, "notes": ["BoltzTraP2 interpolated the bands from 2639 irreducible k-points. The sums over the Fermi surface are at 300 K, without spin–orbit coupling. The plasma frequency is Drude's, unscreened. All electrons are taken to have one mean free path λ, which isn't calculated. Correlations that make electrons heavier are left out."], "values": {"plasma_frequency_eV": 6.61, "rms_fermi_velocity_1e5_m_per_s": 9.19, "resistivity_times_mean_free_path_1e-16_ohm_m2": 11.0, "lowest_plasma_frequency_eV": 5.99, "highest_plasma_frequency_eV": 7.72, "resistivity_times_mean_free_path_along_best_axis_1e-16_ohm_m2": 8.75, "resistivity_times_mean_free_path_along_worst_axis_1e-16_ohm_m2": 12.7}, "structure": {"cell": {"a": 10.883, "c": 3.97}, "sites": [["Mg", "2a", 0, 0, 0], ["Mg", "8h", 0.2968, 0.3683, 0], ["Zn", "8h", 0.0594, 0.2439, 0], ["Al", "8h", 0.105, 0.5805, 0]], "relaxed_in": "r²SCAN", "starting_structure": "a calculated one from the Alexandria database"}, "ground_state": {"method": "r²SCAN", "program": "dft", "energy_above_hull_meV_per_atom": 54, "magnetic_order": "none"}, "notes_on_the_results": {"notes": ["The plasma frequency is 5.99 eV in the ab plane and 7.72 along c, with a root mean square of 6.61. On their own k-mesh, these sums have 0.36 states per eV and atom at the Fermi level.", "The resistivity times λ is 12.7 × 10⁻¹⁶ Ω m² in the ab plane and 8.75 along c, with a harmonic mean of 11.0."]}, "run_times": {"this_property": ["r²SCAN single point with band energies, 10 runs (13 atoms, 180 k-points): from 8 s (bands at 353 k-points) to 33 s (bands at 1,320 k-points) on 16 vCPUs (AMD EPYC), summing to 2.9 min.", "BoltzTraP2, band interpolation and Boltzmann transport, 5 runs (13 atoms, 10 bands): from 10 s (53 irreducible k-points) to 55 s (2,639 irreducible k-points) on 4 vCPUs (AMD EPYC), summing to 1.9 min.", "Together these used 53 vCPU-minutes."]}}